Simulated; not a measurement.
{"formula": "CsCu(SO4)2", "space_group": "P-1", "property": "spin–orbit splittings at the band edges", "method": {"name": "r²SCAN with spin–orbit coupling", "program": "dft", "known_error": "In our tests on 11 semiconductors with no atom heavier than tellurium, r²SCAN's split-off energies were typically 5% under the measured ones (in Carrier and Wei, arXiv:cond-mat/0403409), while its gaps are usually too narrow, and its spin splittings have had only one test against measurement (Sakano et al., arXiv:1205.3005)."}, "notes": ["The bands, and so the gap, were made self-consistent with spin–orbit coupling, with no atom moved.", "The crystal has an inversion, which with time reversal keeps every level twofold, so no band's spins are split.", "Coordinates of k are in the reciprocal axes of the conventional cell.", "The remaining notes are on the crystal's structure and ground state.", "In our tests on oxides and fluorides of Cu or Ag that is beyond divalent, the gap in r²SCAN was typically 45 to 65% narrower than HSE06's, which may itself be too wide."], "caution": "The crystal's structure or ground state is in some doubt; see the notes after the results.", "values": {"r²SCAN_gap_without_the_coupling_eV": 1.14, "r²SCAN_gap_with_the_coupling_eV": 1.14, "valence_top_at": "zone-boundary point k = (0, 0.5, 0)", "conduction_bottom_at": "Γ", "valence_spin_splitting_meV": 0, "valence_spin_splitting_coefficient_α_eV_Å": 0, "conduction_spin_splitting_meV": 0, "conduction_spin_splitting_coefficient_α_eV_Å": 0}, "structure": {"cell": {"a": 4.334, "b": 5.15, "c": 9.213, "alpha": 70.51, "beta": 84.83, "gamma": 69.44}, "sites": [["Cs", "1a", 0, 0, 0], ["Cu", "1g", 0, 0.5, 0.5], ["S", "2i", 0.4067, 0.6623, 0.6931], ["O", "2i", 0.1976, 0.7162, 0.5567], ["O", "2i", 0.2465, 0.5384, 0.3239], ["O", "2i", 0.3027, 0.4999, 0.8386], ["O", "2i", 0.5968, 0.0508, 0.3155]], "relaxed_in": "r²SCAN", "starting_structure": "a calculated one from the Alexandria database"}, "ground_state": {"method": "r²SCAN", "program": "dft", "energy_above_hull_meV_per_atom": 30, "magnetic_order": "none"}, "notes_on_the_results": {"notes": ["Without the coupling, neither edge is a threefold level that lies clear of the other bands, so no split-off energy is given.", "The remaining notes are on the crystal's structure and ground state.", "The crystal's relaxation moved far from the starting structure."]}, "run_times": {"this_property": ["r²SCAN+SOC single point with band energies (12 atoms, 72 k-points, with a search for the band edges over many further k-points): 19 s on 16 vCPUs (AMD EPYC)."]}}